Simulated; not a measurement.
{"material": "amorphous Hf₀.₈Al₀.₂O₁.₆₃N₀.₁₈ on 4H-SiC", "family": "amorphous insulators on GaN and silicon carbide", "design": {"channel": "4H-SiC", "host": "Hf", "guest": "Al", "share": 0.2, "nitrogen": 0.1}, "what": "one periodic stack of amorphous Hf₀.₈Al₀.₂O₁.₆₃N₀.₁₈ and 4H-SiC(0001), with two interfaces", "formula": "Al7Hf28C120H24N7O68Si120", "method": "Quenched from the melt with the learned potential PET-MAD, and partly relaxed in r²SCAN with the channel's inner planes held. The barriers use this stack's line-up, HSE06 edges for the channel, and dielectric-dependent PBE0 edges for the vibrating glass. The channel is two mirrored halves, whose backs are capped with hydrogen and face each other across a gap.", "check_against_measurements": {"summary": "Barriers for holes were compared with 18 photoemission values from three groups, mostly of simple oxides on GaN. A change of insulator within one group's values was 0.63 eV off, against 1.03 eV for predicting no change, but among the metal oxides alone it was hardly better than predicting no change. Barriers for electrons failed the same check (1.6 eV off, no better than no change), and oxynitrides, the interface's own dipole and the other properties are unchecked.", "properties": {"barrier for holes": {"bar": "missed, with an error in a change of 0.63 eV, where 0.5 was allowed and predicting no change gives 1.03", "least_change_taken_as_resolved": "0.65 eV"}}, "failed": {"barrier for electrons": "an error in a change of 1.63 eV, against a bar of 0.50 and 1.60 for predicting no change"}}, "known_limit": "Against 12 measured cases on GaN and SiC, ten of this method's conduction edges were within about 0.8 eV, as often high as low. MgO's was about 3 eV too low, and that of an oxide of Al and Ti 1.5 eV too high. So a change in the barrier for electrons between insulators was no better than predicting none.", "caveats": ["By our own rule, a cell is partly crystallised if its cations' strongest Bragg peak is over half a perfect crystal's. Glassy ones have 0.15 to 0.4 of it, and some lie between.", "The hybrid's gaps of these glasses can miss those of real films by about 2 eV either way. Silica's is 9.9 eV against a measured 8.9 (Afanas'ev and Stesmans, 2000), and MgO's barriers on GaN are 2.3 eV for holes and 0.1 for electrons, against a measured 1.2 and 2.8 (Supardan and colleagues, 2019)."], "against_photoemission": "This very pair wasn't compared. In the check's HfO₂ on 4H-SiC, the insulator's conduction edge over the channel's valence edge is 0.23 eV above one group's measured value, and the barrier for holes is 0.57 eV above one group's measured value. Nitrogen moves the valence edge, and this design may miss by another amount.", "quench_ps": 13.8, "partly_crystallised": false, "strongest_bragg_peak_of_the_cations": 0.487, "barriers_ev": {"electrons": 0.409, "holes": 1.846}, "r2scan_gap_at_one_k_point_ev": 2.565, "largest_force_left_ev_angstrom": 0.191, "structure_from_learned_potential": {"lattice_angstrom": [[9.228, 5.328, 0.0], [-9.228, 5.328, 0.0], [0.0, 0.0, 43.582]], "sites_fractional": [["Si", 0.9992, 0.5036, 0.6284], ["Si", 0.1671, 0.8368, 0.6288], ["Si", 0.0006, 0.0077, 0.6306], ["Si", 0.1695, 0.3382, 0.6297], ["Si", 0.3304, 0.6645, 0.627], ["Si", 0.3357, 0.1705, 0.6288], ["Si", 0.5051, 0.5041, 0.6289], ["Si", 0.6647, 0.8366, 0.6296], ["Si", 0.4982, 0.0007, 0.6297], ["Si", 0.6668, 0.3337, 0.6291], ["Si", 0.834, 0.6693, 0.6306], ["Si", 0.8325, 0.1703, 0.6277], ["C", 0.166, 0.6694, 0.614], ["C", 0.3339, 0.0029, 0.6144], ["C", 0.1683, 0.1701, 0.6151], ["C", 0.3363, 0.5014, 0.6137], ["C", 0.4986, 0.8346, 0.6146], ["C", 0.5019, 0.3359, 0.6145], ["C", 0.67, 0.6721, 0.6151], ["C", 0.8321, 0.0018, 0.615], ["C", 0.6641, 0.1675, 0.6141], ["C", 0.8312, 0.5022, 0.6148], ["C", 0.999, 0.837, 0.616], ["C", 0.0017, 0.3369, 0.6147], ["Si", 0.1664, 0.6672, 0.5709], ["Si", 0.3336, 0.0006, 0.5712], ["Si", 0.1669, 0.1671, 0.5715], ["Si", 0.3338, 0.4998, 0.5709], ["Si", 0.5001, 0.8337, 0.5712], ["Si", 0.5002, 0.3336, 0.5712], ["Si", 0.6675, 0.6678, 0.5715], ["Si", 0.833, 0.9998, 0.5714], ["Si", 0.6658, 0.1668, 0.571], ["Si", 0.8325, 0.5004, 0.5713], ["Si", 0.9994, 0.8339, 0.5719], ["Si", 0.0006, 0.334, 0.5713], ["C", 0.1667, 0.5, 0.5567], ["C", 0.3333, 0.8333, 0.5567], ["C", 0.1667, 1.0, 0.5567], ["C", 0.3333, 0.3333, 0.5567], ["C", 0.5, 0.6667, 0.5567], ["C", 0.5, 0.1667, 0.5567], ["C", 0.6667, 0.5, 0.5567], ["C", 0.8333, 0.8333, 0.5567], ["C", 0.6667, 1.0, 0.5567], ["C", 0.8333, 0.3333, 0.5567], ["C", 0.0, 0.6667, 0.5567], ["C", 0.0, 0.1667, 0.5567], ["Si", 0.1667, 0.5, 0.5133], ["Si", 0.3333, 0.8333, 0.5133], ["Si", 0.1667, 1.0, 0.5133], ["Si", 0.3333, 0.3333, 0.5133], ["Si", 0.5, 0.6667, 0.5133], ["Si", 0.5, 0.1667, 0.5133], ["Si", 0.6667, 0.5, 0.5133], ["Si", 0.8333, 0.8333, 0.5133], ["Si", 0.6667, 1.0, 0.5133], ["Si", 0.8333, 0.3333, 0.5133], ["Si", 0.0, 0.6667, 0.5133], ["Si", 0.0, 0.1667, 0.5133], ["C", 0.1667, 0.6667, 0.4988], ["C", 0.3333, 0.0, 0.4988], ["C", 0.1667, 0.1667, 0.4988], ["C", 0.3333, 0.5, 0.4988], ["C", 0.5, 0.8333, 0.4988], ["C", 0.5, 0.3333, 0.4988], ["C", 0.6667, 0.6667, 0.4988], ["C", 0.8333, 0.0, 0.4988], ["C", 0.6667, 0.1667, 0.4988], ["C", 0.8333, 0.5, 0.4988], ["C", 0.0, 0.8333, 0.4988], ["C", 0.0, 0.3333, 0.4988], ["Si", 0.1667, 0.6667, 0.4555], ["Si", 0.3333, 0.0, 0.4555], ["Si", 0.1667, 0.1667, 0.4555], ["Si", 0.3333, 0.5, 0.4555], ["Si", 0.5, 0.8333, 0.4555], ["Si", 0.5, 0.3333, 0.4555], ["Si", 0.6667, 0.6667, 0.4555], ["Si", 0.8333, 0.0, 0.4555], ["Si", 0.6667, 0.1667, 0.4555], ["Si", 0.8333, 0.5, 0.4555], ["Si", 0.0, 0.8333, 0.4555], ["Si", 0.0, 0.3333, 0.4555], ["C", 1.0, 0.5, 0.4412], ["C", 0.1667, 0.8333, 0.4412], ["C", 0.0, 0.0, 0.4412], ["C", 0.1667, 0.3333, 0.4412], ["C", 0.3333, 0.6667, 0.4412], ["C", 0.3333, 0.1667, 0.4412], ["C", 0.5, 0.5, 0.4412], ["C", 0.6667, 0.8333, 0.4412], ["C", 0.5, 1.0, 0.4412], ["C", 0.6667, 0.3333, 0.4412], ["C", 0.8333, 0.6667, 0.4412], ["C", 0.8333, 0.1667, 0.4412], ["Si", 1.0, 0.5, 0.3977], ["Si", 0.1667, 0.8333, 0.3977], ["Si", 0.0, 0.0, 0.3977], ["Si", 0.1667, 0.3333, 0.3977], ["Si", 0.3333, 0.6667, 0.3977], ["Si", 0.3333, 0.1667, 0.3977], ["Si", 0.5, 0.5, 0.3977], ["Si", 0.6667, 0.8333, 0.3977], ["Si", 0.5, 1.0, 0.3977], ["Si", 0.6667, 0.3333, 0.3977], ["Si", 0.8333, 0.6667, 0.3977], ["Si", 0.8333, 0.1667, 0.3977], ["C", 0.1667, 0.6667, 0.3832], ["C", 0.3333, 0.0, 0.3832], ["C", 0.1667, 0.1667, 0.3832], ["C", 0.3333, 0.5, 0.3832], ["C", 0.5, 0.8333, 0.3832], ["C", 0.5, 0.3333, 0.3832], ["C", 0.6667, 0.6667, 0.3832], ["C", 0.8333, 0.0, 0.3832], ["C", 0.6667, 0.1667, 0.3832], ["C", 0.8333, 0.5, 0.3832], ["C", 0.0, 0.8333, 0.3832], ["C", 0.0, 0.3333, 0.3832], ["H", 0.1667, 0.6667, 0.3587], ["H", 0.3333, 0.0, 0.3587], ["H", 0.1667, 0.1667, 0.3587], ["H", 0.3333, 0.5, 0.3587], ["H", 0.5, 0.8333, 0.3587], ["H", 0.5, 0.3333, 0.3587], ["H", 0.6667, 0.6667, 0.3587], ["H", 0.8333, 0.0, 0.3587], ["H", 0.6667, 0.1667, 0.3587], ["H", 0.8333, 0.5, 0.3587], ["H", 0.0, 0.8333, 0.3587], ["H", 0.0, 0.3333, 0.3587], ["Si", 0.9992, 0.5006, 0.0006], ["Si", 0.1648, 0.8326, 1.0], ["Si", 0.0009, 0.0, 0.0009], ["Si", 0.166, 0.3361, 0.0005], ["Si", 0.3329, 0.6687, 0.9998], ["Si", 0.3329, 0.1708, 0.9985], ["Si", 0.4989, 0.5004, 0.0009], ["Si", 0.6676, 0.8322, 0.9988], ["Si", 0.4997, 0.0019, 0.9994], ["Si", 0.6661, 0.3347, 0.0007], ["Si", 0.8295, 0.6648, 0.9991], ["Si", 0.8318, 0.1652, 0.0012], ["C", 0.1663, 0.667, 0.0148], ["C", 0.3331, 0.0029, 0.0132], ["C", 0.1673, 0.1689, 0.0143], ["C", 0.3332, 0.5021, 0.0145], ["C", 0.5017, 0.8358, 0.0134], ["C", 0.499, 0.334, 0.0144], ["C", 0.6649, 0.6666, 0.0144], ["C", 0.832, 0.9987, 0.0146], ["C", 0.6654, 0.1666, 0.0145], ["C", 0.8325, 0.5009, 0.0144], ["C", 0.9977, 0.8311, 0.0139], ["C", 0.9984, 0.3328, 0.0144], ["Si", 0.1667, 0.6668, 0.0578], ["Si", 0.3335, 0.0008, 0.0572], ["Si", 0.1671, 0.1671, 0.0577], ["Si", 0.3334, 0.5006, 0.0578], ["Si", 0.5006, 0.834, 0.0573], ["Si", 0.4996, 0.3333, 0.0578], ["Si", 0.6664, 0.6668, 0.0577], ["Si", 0.8327, 0.9994, 0.0578], ["Si", 0.6661, 0.1663, 0.0579], ["Si", 0.8332, 0.5005, 0.0577], ["Si", 0.9994, 0.8325, 0.0575], ["Si", 0.9998, 0.3331, 0.0579], ["C", 0.1667, 0.5, 0.0721], ["C", 0.3333, 0.8333, 0.0721], ["C", 0.1667, 1.0, 0.0721], ["C", 0.3333, 0.3333, 0.0721], ["C", 0.5, 0.6667, 0.0721], ["C", 0.5, 0.1667, 0.0721], ["C", 0.6667, 0.5, 0.0721], ["C", 0.8333, 0.8333, 0.0721], ["C", 0.6667, 1.0, 0.0721], ["C", 0.8333, 0.3333, 0.0721], ["C", 0.0, 0.6667, 0.0721], ["C", 0.0, 0.1667, 0.0721], ["Si", 0.1667, 0.5, 0.1155], ["Si", 0.3333, 0.8333, 0.1155], ["Si", 0.1667, 1.0, 0.1155], ["Si", 0.3333, 0.3333, 0.1155], ["Si", 0.5, 0.6667, 0.1155], ["Si", 0.5, 0.1667, 0.1155], ["Si", 0.6667, 0.5, 0.1155], ["Si", 0.8333, 0.8333, 0.1155], ["Si", 0.6667, 1.0, 0.1155], ["Si", 0.8333, 0.3333, 0.1155], ["Si", 0.0, 0.6667, 0.1155], ["Si", 0.0, 0.1667, 0.1155], ["C", 0.1667, 0.6667, 0.13], ["C", 0.3333, 0.0, 0.13], ["C", 0.1667, 0.1667, 0.13], ["C", 0.3333, 0.5, 0.13], ["C", 0.5, 0.8333, 0.13], ["C", 0.5, 0.3333, 0.13], ["C", 0.6667, 0.6667, 0.13], ["C", 0.8333, 0.0, 0.13], ["C", 0.6667, 0.1667, 0.13], ["C", 0.8333, 0.5, 0.13], ["C", 0.0, 0.8333, 0.13], ["C", 0.0, 0.3333, 0.13], ["Si", 0.1667, 0.6667, 0.1733], ["Si", 0.3333, 0.0, 0.1733], ["Si", 0.1667, 0.1667, 0.1733], ["Si", 0.3333, 0.5, 0.1733], ["Si", 0.5, 0.8333, 0.1733], ["Si", 0.5, 0.3333, 0.1733], ["Si", 0.6667, 0.6667, 0.1733], ["Si", 0.8333, 0.0, 0.1733], ["Si", 0.6667, 0.1667, 0.1733], ["Si", 0.8333, 0.5, 0.1733], ["Si", 0.0, 0.8333, 0.1733], ["Si", 0.0, 0.3333, 0.1733], ["C", 1.0, 0.5, 0.1876], ["C", 0.1667, 0.8333, 0.1876], ["C", 0.0, 0.0, 0.1876], ["C", 0.1667, 0.3333, 0.1876], ["C", 0.3333, 0.6667, 0.1876], ["C", 0.3333, 0.1667, 0.1876], ["C", 0.5, 0.5, 0.1876], ["C", 0.6667, 0.8333, 0.1876], ["C", 0.5, 1.0, 0.1876], ["C", 0.6667, 0.3333, 0.1876], ["C", 0.8333, 0.6667, 0.1876], ["C", 0.8333, 0.1667, 0.1876], ["Si", 1.0, 0.5, 0.2311], ["Si", 0.1667, 0.8333, 0.2311], ["Si", 0.0, 0.0, 0.2311], ["Si", 0.1667, 0.3333, 0.2311], ["Si", 0.3333, 0.6667, 0.2311], ["Si", 0.3333, 0.1667, 0.2311], ["Si", 0.5, 0.5, 0.2311], ["Si", 0.6667, 0.8333, 0.2311], ["Si", 0.5, 1.0, 0.2311], ["Si", 0.6667, 0.3333, 0.2311], ["Si", 0.8333, 0.6667, 0.2311], ["Si", 0.8333, 0.1667, 0.2311], ["C", 0.1667, 0.6667, 0.2456], ["C", 0.3333, 0.0, 0.2456], ["C", 0.1667, 0.1667, 0.2456], ["C", 0.3333, 0.5, 0.2456], ["C", 0.5, 0.8333, 0.2456], ["C", 0.5, 0.3333, 0.2456], ["C", 0.6667, 0.6667, 0.2456], ["C", 0.8333, 0.0, 0.2456], ["C", 0.6667, 0.1667, 0.2456], ["C", 0.8333, 0.5, 0.2456], ["C", 0.0, 0.8333, 0.2456], ["C", 0.0, 0.3333, 0.2456], ["H", 0.1667, 0.6667, 0.2701], ["H", 0.3333, 0.0, 0.2701], ["H", 0.1667, 0.1667, 0.2701], ["H", 0.3333, 0.5, 0.2701], ["H", 0.5, 0.8333, 0.2701], ["H", 0.5, 0.3333, 0.2701], ["H", 0.6667, 0.6667, 0.2701], ["H", 0.8333, 0.0, 0.2701], ["H", 0.6667, 0.1667, 0.2701], ["H", 0.8333, 0.5, 0.2701], ["H", 0.0, 0.8333, 0.2701], ["H", 0.0, 0.3333, 0.2701], ["O", 0.7137, 0.5331, 0.9016], ["O", 0.8819, 0.4709, 0.8454], ["Hf", 0.9025, 0.5458, 0.7014], ["O", 0.8405, 0.3649, 0.9091], ["Hf", 0.1892, 0.4643, 0.8112], ["N", 0.5541, 0.1741, 0.8949], ["O", 0.662, 0.3238, 0.9634], ["O", 0.8385, 0.1095, 0.72], ["O", 0.2959, 0.8261, 0.7226], ["O", 0.8393, 0.7013, 0.8432], ["Hf", 0.0172, 0.8906, 0.7554], ["Hf", 0.65, 0.5668, 0.7719], ["O", 0.2138, 0.466, 0.7645], ["N", 0.357, 0.622, 0.8426], ["Hf", 0.8256, 0.8593, 0.8594], ["O", 0.8594, 0.6958, 0.7802], ["O", 0.4222, 0.9166, 0.8459], ["Hf", 0.7412, 0.9348, 0.7524], ["N", 0.5139, 0.5064, 0.6683], ["Hf", 0.9544, 0.6478, 0.8161], ["O", 0.9986, 0.0028, 0.9639], ["O", 0.9969, 0.2585, 0.8013], ["Al", 0.5069, 0.7593, 0.8134], ["O", 0.1275, 0.8165, 0.7827], ["O", 0.4566, 0.6423, 0.7105], ["O", 0.3503, 0.1737, 0.6672], ["Hf", 0.2926, 0.9979, 0.6967], ["O", 0.4727, 0.3578, 0.7651], ["N", 0.3044, 0.3524, 0.8125], ["Hf", 0.3221, 0.8275, 0.9363], ["O", 0.7527, 0.1889, 0.7701], ["Al", 0.568, 0.0489, 0.7658], ["Hf", 0.278, 0.7254, 0.8702], ["O", 0.5684, 0.6378, 0.8026], ["Hf", 0.2627, 0.3062, 0.758], ["O", 0.3367, 0.6828, 0.9625], ["O", 0.1746, 0.8329, 0.9628], ["O", 0.6502, 0.8685, 0.8456], ["Hf", 0.3155, 0.339, 0.9358], ["O", 0.1738, 0.8482, 0.6661], ["Hf", 0.6629, 0.6397, 0.9312], ["O", 0.9921, 0.518, 0.6651], ["Hf", 0.7079, 0.3858, 0.8745], ["O", 0.7253, 0.0556, 0.9084], ["O", 0.4946, 0.4966, 0.9621], ["Hf", 0.5144, 0.3432, 0.6983], ["O", 0.3188, 0.7339, 0.7914], ["O", 0.8066, 0.3421, 0.7197], ["O", 0.5788, 0.9696, 0.7296], ["Al", 0.3408, 0.4872, 0.6858], ["O", 0.3354, 0.1937, 0.9606], ["O", 0.1524, 0.025, 0.7215], ["O", 0.1625, 0.1028, 0.7804], ["Hf", 0.3012, 0.911, 0.8101], ["Hf", 0.6736, 0.1896, 0.9342], ["Al", 0.0876, 0.1931, 0.8749], ["O", 0.011, 0.7124, 0.7309], ["O", 0.1564, 0.3702, 0.8605], ["Hf", 0.3785, 0.4501, 0.8603], ["O", 0.4986, 0.0049, 0.9601], ["O", 0.8217, 0.1731, 0.6646], ["O", 0.6644, 0.3265, 0.6678], ["Hf", 0.6093, 0.0099, 0.8705], ["O", 0.1842, 0.3541, 0.6667], ["O", 0.1777, 0.3507, 0.9628], ["Hf", 0.6716, 0.6883, 0.6975], ["O", 0.8754, 0.8934, 0.7214], ["Hf", 0.3486, 0.098, 0.8798], ["O", 0.9973, 0.4963, 0.9637], ["Hf", 0.4386, 0.8099, 0.6957], ["O", 0.8196, 0.1536, 0.9629], ["O", 0.8274, 0.6641, 0.6695], ["O", 0.3137, 0.0854, 0.8346], ["O", 0.0697, 0.5088, 0.7225], ["Al", 0.0313, 0.1086, 0.8071], ["O", 0.5929, 0.9148, 0.7866], ["O", 0.1563, 0.625, 0.9082], ["O", 0.6523, 0.8299, 0.6683], ["Al", 0.9931, 0.0752, 0.7048], ["O", 0.8068, 0.6527, 0.9618], ["Hf", 0.862, 0.0127, 0.9351], ["O", 0.6797, 0.8273, 0.9607], ["O", 0.2529, 0.9097, 0.8988], ["O", 0.7085, 0.19, 0.844], ["O", 0.4439, 0.511, 0.9055], ["O", 0.5195, 0.3638, 0.8523], ["Hf", 0.4492, 0.2715, 0.8088], ["O", 0.2723, 0.2346, 0.8902], ["O", 0.0223, 0.1663, 0.9117], ["O", 0.6521, 0.7239, 0.7452], ["Hf", 0.8192, 0.3188, 0.8085], ["O", 0.7942, 0.8326, 0.9056], ["N", 0.4944, 0.9928, 0.6695], ["Hf", 0.9613, 0.3179, 0.7451], ["O", 0.0814, 0.2264, 0.7316], ["O", 0.0024, 0.0284, 0.6673], ["Al", 0.999, 0.4974, 0.9255], ["O", 0.68, 0.3998, 0.8003], ["O", 0.1437, 0.7521, 0.84], ["Hf", 0.1579, 0.6607, 0.7553], ["O", 0.8962, 0.9689, 0.7821], ["O", 0.4485, 0.0857, 0.7853], ["O", 0.6882, 0.5196, 0.7201], ["N", 0.0009, 0.5021, 0.7877], ["O", 0.35, 0.3639, 0.7151], ["N", 0.0003, 0.0485, 0.8472], ["Hf", 0.6819, 0.1507, 0.6963], ["O", 0.4494, 0.8309, 0.899], ["O", 0.3236, 0.648, 0.6648], ["O", 0.4913, 0.1581, 0.7172]]}, "structure_after_r2scan": {"lattice_angstrom": [[9.228, 5.328, 0.0], [-9.228, 5.328, 0.0], [0.0, 0.0, 43.582]], "sites_fractional": [["Si", 0.9995, 0.5015, 0.6282], ["Si", 0.1668, 0.8345, 0.6285], ["Si", 0.0012, 0.0049, 0.6302], ["Si", 0.1689, 0.3357, 0.6293], ["Si", 0.3302, 0.6616, 0.6269], ["Si", 0.3354, 0.1673, 0.6286], ["Si", 0.5047, 0.5008, 0.6287], ["Si", 0.6653, 0.8338, 0.6294], ["Si", 0.4983, 0.9971, 0.6297], ["Si", 0.6676, 0.3315, 0.6288], ["Si", 0.8343, 0.6669, 0.6301], ["Si", 0.8332, 0.1678, 0.6279], ["C", 0.1663, 0.6674, 0.614], ["C", 0.334, 0.0004, 0.6144], ["C", 0.1684, 0.168, 0.6151], ["C", 0.336, 0.499, 0.6136], ["C", 0.4989, 0.8316, 0.6146], ["C", 0.502, 0.333, 0.6145], ["C", 0.6698, 0.6694, 0.615], ["C", 0.8326, 0.9998, 0.615], ["C", 0.665, 0.1651, 0.6143], ["C", 0.8318, 0.5002, 0.6146], ["C", 0.9992, 0.8349, 0.6158], ["C", 0.0012, 0.3346, 0.6147], ["Si", 0.1665, 0.6668, 0.5709], ["Si", 0.3337, 0.0002, 0.5711], ["Si", 0.167, 0.1668, 0.5715], ["Si", 0.3338, 0.4994, 0.5708], ["Si", 0.5001, 0.8332, 0.5711], ["Si", 0.5003, 0.3331, 0.5711], ["Si", 0.6675, 0.6674, 0.5714], ["Si", 0.833, 0.9994, 0.5714], ["Si", 0.6658, 0.1662, 0.5711], ["Si", 0.8326, 0.5, 0.5712], ["Si", 0.9994, 0.8336, 0.5717], ["Si", 0.0004, 0.3336, 0.5712], ["C", 0.1667, 0.5, 0.5567], ["C", 0.3333, 0.8333, 0.5567], ["C", 0.1667, 1.0, 0.5567], ["C", 0.3333, 0.3333, 0.5567], ["C", 0.5, 0.6667, 0.5567], ["C", 0.5, 0.1667, 0.5567], ["C", 0.6667, 0.5, 0.5567], ["C", 0.8333, 0.8333, 0.5567], ["C", 0.6667, 1.0, 0.5567], ["C", 0.8333, 0.3333, 0.5567], ["C", 0.0, 0.6667, 0.5567], ["C", 0.0, 0.1667, 0.5567], ["Si", 0.1667, 0.5, 0.5133], ["Si", 0.3333, 0.8333, 0.5133], ["Si", 0.1667, 1.0, 0.5133], ["Si", 0.3333, 0.3333, 0.5133], ["Si", 0.5, 0.6667, 0.5133], ["Si", 0.5, 0.1667, 0.5133], ["Si", 0.6667, 0.5, 0.5133], ["Si", 0.8333, 0.8333, 0.5133], ["Si", 0.6667, 1.0, 0.5133], ["Si", 0.8333, 0.3333, 0.5133], ["Si", 0.0, 0.6667, 0.5133], ["Si", 0.0, 0.1667, 0.5133], ["C", 0.1667, 0.6667, 0.4988], ["C", 0.3333, 0.0, 0.4988], ["C", 0.1667, 0.1667, 0.4988], ["C", 0.3333, 0.5, 0.4988], ["C", 0.5, 0.8333, 0.4988], ["C", 0.5, 0.3333, 0.4988], ["C", 0.6667, 0.6667, 0.4988], ["C", 0.8333, 0.0, 0.4988], ["C", 0.6667, 0.1667, 0.4988], ["C", 0.8333, 0.5, 0.4988], ["C", 0.0, 0.8333, 0.4988], ["C", 0.0, 0.3333, 0.4988], ["Si", 0.1667, 0.6667, 0.4555], ["Si", 0.3333, 0.0, 0.4555], ["Si", 0.1667, 0.1667, 0.4555], ["Si", 0.3333, 0.5, 0.4555], ["Si", 0.5, 0.8333, 0.4555], ["Si", 0.5, 0.3333, 0.4555], ["Si", 0.6667, 0.6667, 0.4555], ["Si", 0.8333, 0.0, 0.4555], ["Si", 0.6667, 0.1667, 0.4555], ["Si", 0.8333, 0.5, 0.4555], ["Si", 0.0, 0.8333, 0.4555], ["Si", 0.0, 0.3333, 0.4555], ["C", 1.0, 0.5, 0.4412], ["C", 0.1667, 0.8333, 0.4412], ["C", 0.0, 0.0, 0.4412], ["C", 0.1667, 0.3333, 0.4412], ["C", 0.3333, 0.6667, 0.4412], ["C", 0.3333, 0.1667, 0.4412], ["C", 0.5, 0.5, 0.4412], ["C", 0.6667, 0.8333, 0.4412], ["C", 0.5, 1.0, 0.4412], ["C", 0.6667, 0.3333, 0.4412], ["C", 0.8333, 0.6667, 0.4412], ["C", 0.8333, 0.1667, 0.4412], ["Si", 1.0, 0.5, 0.3977], ["Si", 0.1667, 0.8333, 0.3977], ["Si", 0.0, 0.0, 0.3977], ["Si", 0.1667, 0.3333, 0.3977], ["Si", 0.3333, 0.6667, 0.3977], ["Si", 0.3333, 0.1667, 0.3977], ["Si", 0.5, 0.5, 0.3977], ["Si", 0.6667, 0.8333, 0.3977], ["Si", 0.5, 1.0, 0.3977], ["Si", 0.6667, 0.3333, 0.3977], ["Si", 0.8333, 0.6667, 0.3977], ["Si", 0.8333, 0.1667, 0.3977], ["C", 0.1667, 0.6667, 0.3832], ["C", 0.3333, 0.0, 0.3832], ["C", 0.1667, 0.1667, 0.3832], ["C", 0.3333, 0.5, 0.3832], ["C", 0.5, 0.8333, 0.3832], ["C", 0.5, 0.3333, 0.3832], ["C", 0.6667, 0.6667, 0.3832], ["C", 0.8333, 0.0, 0.3832], ["C", 0.6667, 0.1667, 0.3832], ["C", 0.8333, 0.5, 0.3832], ["C", 0.0, 0.8333, 0.3832], ["C", 0.0, 0.3333, 0.3832], ["H", 0.1667, 0.6667, 0.3587], ["H", 0.3333, 0.0, 0.3587], ["H", 0.1667, 0.1667, 0.3587], ["H", 0.3333, 0.5, 0.3587], ["H", 0.5, 0.8333, 0.3587], ["H", 0.5, 0.3333, 0.3587], ["H", 0.6667, 0.6667, 0.3587], ["H", 0.8333, 0.0, 0.3587], ["H", 0.6667, 0.1667, 0.3587], ["H", 0.8333, 0.5, 0.3587], ["H", 0.0, 0.8333, 0.3587], ["H", 0.0, 0.3333, 0.3587], ["Si", 0.9985, 0.4992, 0.0004], ["Si", 0.1645, 0.8314, 0.9998], ["Si", 0.0011, 0.999, 0.0008], ["Si", 0.1658, 0.3347, 0.0005], ["Si", 0.3322, 0.6669, 0.9998], ["Si", 0.3329, 0.1695, 0.9988], ["Si", 0.4995, 0.4993, 0.0011], ["Si", 0.6673, 0.8301, 0.9988], ["Si", 0.4984, 0.9991, 0.9994], ["Si", 0.6659, 0.3325, 0.0004], ["Si", 0.8295, 0.6628, 0.9992], ["Si", 0.8314, 0.1634, 0.0012], ["C", 0.1656, 0.6656, 0.0146], ["C", 0.3326, 0.0014, 0.0131], ["C", 0.1671, 0.1677, 0.0143], ["C", 0.3332, 0.5008, 0.0144], ["C", 0.5012, 0.8338, 0.0133], ["C", 0.4994, 0.3328, 0.0144], ["C", 0.6652, 0.6652, 0.0145], ["C", 0.8323, 0.9975, 0.0146], ["C", 0.6648, 0.1646, 0.0144], ["C", 0.8322, 0.499, 0.0144], ["C", 0.9979, 0.8301, 0.0138], ["C", 0.9982, 0.3317, 0.0142], ["Si", 0.1664, 0.6665, 0.0576], ["Si", 0.3333, 0.0006, 0.0572], ["Si", 0.167, 0.167, 0.0576], ["Si", 0.3333, 0.5004, 0.0578], ["Si", 0.5006, 0.8336, 0.0573], ["Si", 0.4997, 0.333, 0.0577], ["Si", 0.6664, 0.6665, 0.0577], ["Si", 0.8327, 0.9991, 0.0578], ["Si", 0.6659, 0.1658, 0.0578], ["Si", 0.8331, 0.5001, 0.0576], ["Si", 0.9994, 0.8321, 0.0574], ["Si", 0.9997, 0.3328, 0.0578], ["C", 0.1667, 0.5, 0.0721], ["C", 0.3333, 0.8333, 0.0721], ["C", 0.1667, 1.0, 0.0721], ["C", 0.3333, 0.3333, 0.0721], ["C", 0.5, 0.6667, 0.0721], ["C", 0.5, 0.1667, 0.0721], ["C", 0.6667, 0.5, 0.0721], ["C", 0.8333, 0.8333, 0.0721], ["C", 0.6667, 1.0, 0.0721], ["C", 0.8333, 0.3333, 0.0721], ["C", 0.0, 0.6667, 0.0721], ["C", 0.0, 0.1667, 0.0721], ["Si", 0.1667, 0.5, 0.1155], ["Si", 0.3333, 0.8333, 0.1155], ["Si", 0.1667, 1.0, 0.1155], ["Si", 0.3333, 0.3333, 0.1155], ["Si", 0.5, 0.6667, 0.1155], ["Si", 0.5, 0.1667, 0.1155], ["Si", 0.6667, 0.5, 0.1155], ["Si", 0.8333, 0.8333, 0.1155], ["Si", 0.6667, 1.0, 0.1155], ["Si", 0.8333, 0.3333, 0.1155], ["Si", 0.0, 0.6667, 0.1155], ["Si", 0.0, 0.1667, 0.1155], ["C", 0.1667, 0.6667, 0.13], ["C", 0.3333, 0.0, 0.13], ["C", 0.1667, 0.1667, 0.13], ["C", 0.3333, 0.5, 0.13], ["C", 0.5, 0.8333, 0.13], ["C", 0.5, 0.3333, 0.13], ["C", 0.6667, 0.6667, 0.13], ["C", 0.8333, 0.0, 0.13], ["C", 0.6667, 0.1667, 0.13], ["C", 0.8333, 0.5, 0.13], ["C", 0.0, 0.8333, 0.13], ["C", 0.0, 0.3333, 0.13], ["Si", 0.1667, 0.6667, 0.1733], ["Si", 0.3333, 0.0, 0.1733], ["Si", 0.1667, 0.1667, 0.1733], ["Si", 0.3333, 0.5, 0.1733], ["Si", 0.5, 0.8333, 0.1733], ["Si", 0.5, 0.3333, 0.1733], ["Si", 0.6667, 0.6667, 0.1733], ["Si", 0.8333, 0.0, 0.1733], ["Si", 0.6667, 0.1667, 0.1733], ["Si", 0.8333, 0.5, 0.1733], ["Si", 0.0, 0.8333, 0.1733], ["Si", 0.0, 0.3333, 0.1733], ["C", 1.0, 0.5, 0.1876], ["C", 0.1667, 0.8333, 0.1876], ["C", 0.0, 0.0, 0.1876], ["C", 0.1667, 0.3333, 0.1876], ["C", 0.3333, 0.6667, 0.1876], ["C", 0.3333, 0.1667, 0.1876], ["C", 0.5, 0.5, 0.1876], ["C", 0.6667, 0.8333, 0.1876], ["C", 0.5, 1.0, 0.1876], ["C", 0.6667, 0.3333, 0.1876], ["C", 0.8333, 0.6667, 0.1876], ["C", 0.8333, 0.1667, 0.1876], ["Si", 1.0, 0.5, 0.2311], ["Si", 0.1667, 0.8333, 0.2311], ["Si", 0.0, 0.0, 0.2311], ["Si", 0.1667, 0.3333, 0.2311], ["Si", 0.3333, 0.6667, 0.2311], ["Si", 0.3333, 0.1667, 0.2311], ["Si", 0.5, 0.5, 0.2311], ["Si", 0.6667, 0.8333, 0.2311], ["Si", 0.5, 1.0, 0.2311], ["Si", 0.6667, 0.3333, 0.2311], ["Si", 0.8333, 0.6667, 0.2311], ["Si", 0.8333, 0.1667, 0.2311], ["C", 0.1667, 0.6667, 0.2456], ["C", 0.3333, 0.0, 0.2456], ["C", 0.1667, 0.1667, 0.2456], ["C", 0.3333, 0.5, 0.2456], ["C", 0.5, 0.8333, 0.2456], ["C", 0.5, 0.3333, 0.2456], ["C", 0.6667, 0.6667, 0.2456], ["C", 0.8333, 0.0, 0.2456], ["C", 0.6667, 0.1667, 0.2456], ["C", 0.8333, 0.5, 0.2456], ["C", 0.0, 0.8333, 0.2456], ["C", 0.0, 0.3333, 0.2456], ["H", 0.1667, 0.6667, 0.2701], ["H", 0.3333, 0.0, 0.2701], ["H", 0.1667, 0.1667, 0.2701], ["H", 0.3333, 0.5, 0.2701], ["H", 0.5, 0.8333, 0.2701], ["H", 0.5, 0.3333, 0.2701], ["H", 0.6667, 0.6667, 0.2701], ["H", 0.8333, 0.0, 0.2701], ["H", 0.6667, 0.1667, 0.2701], ["H", 0.8333, 0.5, 0.2701], ["H", 0.0, 0.8333, 0.2701], ["H", 0.0, 0.3333, 0.2701], ["O", 0.7126, 0.5223, 0.9012], ["O", 0.8826, 0.4608, 0.8449], ["Hf", 0.8996, 0.5383, 0.7007], ["O", 0.8395, 0.3541, 0.9091], ["Hf", 0.1985, 0.4574, 0.81], ["N", 0.55, 0.1607, 0.8952], ["O", 0.6609, 0.3189, 0.9632], ["O", 0.8296, 0.1008, 0.7199], ["O", 0.2947, 0.8161, 0.7214], ["O", 0.8495, 0.6982, 0.8434], ["Hf", 0.0189, 0.8868, 0.7556], ["Hf", 0.6488, 0.5589, 0.7724], ["O", 0.2042, 0.4346, 0.7636], ["N", 0.3639, 0.6111, 0.8421], ["Hf", 0.8377, 0.8543, 0.8611], ["O", 0.8582, 0.6839, 0.7803], ["O", 0.4353, 0.8829, 0.8412], ["Hf", 0.7403, 0.9261, 0.7534], ["N", 0.5128, 0.5009, 0.6681], ["Hf", 0.9563, 0.637, 0.8155], ["O", 0.001, 0.0018, 0.9639], ["O", 0.9972, 0.2501, 0.8044], ["Al", 0.5213, 0.7597, 0.8174], ["O", 0.125, 0.8079, 0.783], ["O", 0.4566, 0.634, 0.7107], ["O", 0.3506, 0.1679, 0.6669], ["Hf", 0.2954, 0.9909, 0.6963], ["O", 0.4711, 0.3492, 0.7649], ["N", 0.3094, 0.3429, 0.8134], ["Hf", 0.3187, 0.8218, 0.9361], ["O", 0.7546, 0.1758, 0.7707], ["Al", 0.5695, 0.0399, 0.7662], ["Hf", 0.278, 0.708, 0.8699], ["O", 0.5775, 0.6371, 0.8032], ["Hf", 0.2579, 0.2818, 0.756], ["O", 0.3347, 0.6795, 0.9624], ["O", 0.1752, 0.8326, 0.9625], ["O", 0.6651, 0.8649, 0.8475], ["Hf", 0.3199, 0.3408, 0.9366], ["O", 0.1714, 0.8445, 0.6659], ["Hf", 0.6659, 0.633, 0.9309], ["O", 0.9926, 0.5133, 0.665], ["Hf", 0.7086, 0.3732, 0.8744], ["O", 0.7195, 0.0425, 0.909], ["O", 0.4962, 0.4955, 0.9625], ["Hf", 0.513, 0.3361, 0.6979], ["O", 0.3046, 0.7104, 0.7889], ["O", 0.8076, 0.3364, 0.7199], ["O", 0.5765, 0.9605, 0.7301], ["Al", 0.3399, 0.4809, 0.6856], ["O", 0.3361, 0.1932, 0.9608], ["O", 0.173, 0.0193, 0.7259], ["O", 0.1603, 0.0918, 0.7825], ["Hf", 0.3049, 0.8916, 0.8093], ["Hf", 0.6709, 0.1807, 0.9348], ["Al", 0.0866, 0.193, 0.8761], ["O", 0.0071, 0.706, 0.7302], ["O", 0.1597, 0.3698, 0.8611], ["Hf", 0.3801, 0.439, 0.8604], ["O", 0.4956, 0.9988, 0.96], ["O", 0.8243, 0.1666, 0.6651], ["O", 0.6673, 0.3244, 0.6676], ["Hf", 0.6055, 0.0005, 0.8712], ["O", 0.183, 0.3507, 0.6664], ["O", 0.1777, 0.348, 0.9627], ["Hf", 0.671, 0.6802, 0.6971], ["O", 0.8801, 0.8944, 0.7214], ["Hf", 0.3455, 0.0968, 0.8804], ["O", 0.9955, 0.4944, 0.9635], ["Hf", 0.4415, 0.8026, 0.6957], ["O", 0.8182, 0.1486, 0.963], ["O", 0.8266, 0.6594, 0.6689], ["O", 0.3257, 0.0666, 0.8356], ["O", 0.0705, 0.5016, 0.7219], ["Al", 0.0306, 0.0999, 0.8086], ["O", 0.5889, 0.9019, 0.7872], ["O", 0.1552, 0.6155, 0.9082], ["O", 0.654, 0.8248, 0.6684], ["Al", 0.9704, 0.071, 0.7024], ["O", 0.8078, 0.649, 0.9619], ["Hf", 0.8603, 0.0061, 0.9357], ["O", 0.6802, 0.8241, 0.9609], ["O", 0.2545, 0.9048, 0.8973], ["O", 0.7056, 0.1806, 0.8447], ["O", 0.4508, 0.5097, 0.9053], ["O", 0.5149, 0.3436, 0.8533], ["Hf", 0.4495, 0.2571, 0.8087], ["O", 0.2701, 0.2337, 0.8915], ["O", 0.0133, 0.164, 0.9118], ["O", 0.6563, 0.7167, 0.7449], ["Hf", 0.8236, 0.3071, 0.8091], ["O", 0.802, 0.8258, 0.9067], ["N", 0.4939, 0.9861, 0.6696], ["Hf", 0.9639, 0.3137, 0.7451], ["O", 0.0746, 0.2096, 0.7299], ["O", 0.0048, 0.0223, 0.6673], ["Al", 0.9988, 0.4862, 0.9255], ["O", 0.6763, 0.3852, 0.8009], ["O", 0.1481, 0.7375, 0.8395], ["Hf", 0.1528, 0.6566, 0.7539], ["O", 0.8949, 0.9622, 0.783], ["O", 0.444, 0.0708, 0.7841], ["O", 0.6874, 0.5123, 0.7192], ["N", 0.9956, 0.4882, 0.7856], ["O", 0.3472, 0.3543, 0.714], ["N", 0.0099, 0.0441, 0.8488], ["Hf", 0.6806, 0.1461, 0.6963], ["O", 0.4458, 0.8239, 0.8984], ["O", 0.3251, 0.6438, 0.6647], ["O", 0.4952, 0.1543, 0.7164]]}, "definitions": "The barrier for holes is the channel's valence edge less the insulator's, and that for electrons is the insulator's conduction edge less the channel's. By our own rule, the glass's valence edge passes over one filled level for every 20 anions, which in oxides usually puts it 0.2 to 0.7 eV under the highest, and with nitrogen can put it further. Its conduction edge passes over up to as many empty levels that are spread over fewer than ten atoms.", "run_times": ["r²SCAN and HSE06 on the channel's crystal (8 atoms): 8 s on 16 vCPUs (Intel Xeon).", "melt, quench and vibrations of the glass with PET-MAD, 6 runs (104 atoms): 1,847 to 2,560 s each on 4 vCPUs (AMD EPYC).", "r²SCAN relaxation of the glass in the DFT code, 6 runs (104 atoms): 311 to 890 s each on 16 vCPUs (Intel Xeon).", "levels of the glass in the DFT code, once with HSE06 and twice with dielectric-dependent PBE0, 6 runs (104 atoms): 558 to 690 s each on 16 vCPUs (Intel Xeon).", "melt and quench of the insulator on the channel with PET-MAD, 10 runs (278 atoms): 797 to 2,827 s each on 16 vCPUs (AMD EPYC, Intel Xeon).", "r²SCAN relaxation of the stack in the DFT code, 10 runs (374 atoms): 244 to 750 s each on 16 vCPUs (Intel Xeon)."]}